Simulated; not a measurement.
{"formula": "Ba2TiOF6", "space_group": "Cc", "property": "point defect", "of": {"defect": "Ba vacancy", "site": ["Ba", "4a", 0, 0.1203, 0]}, "method": {"name": "DD-RSH-CAM supercell at one k-point, with the atoms held where r²SCAN left them after a search in PBEsol, and corrected for its size", "program": "VASP 6.6.1, with our DFT code for the band gap and the permittivities, and pydefect 0.10.1 for the correction", "known_error": "This sort of defect wasn't checked systematically, but donors' levels deeper than 0.1 eV were 0.4 eV from measured ones on average, and anion vacancies' 0.2 eV."}, "notes": ["Only the nearest neighbours are listed, so longer bonds may be left out.", "The remaining notes are on the crystal's structure and ground state.", "In a wide-gap oxide of Ti, V, Nb, Ta, Mo or W, the gap in r²SCAN is typically 0 to 15% below the measured edge of absorption, by our tests."], "caution": "Some of these results are doubtful; see the notes after them.", "structure": {"cell": {"a": 11.411, "b": 9.306, "c": 7.224, "beta": 126.73}, "sites": [["Ba", "4a", 0, 0.1203, 0], ["Ba", "4a", 0.2027, 0.3265, 0.655], ["Ti", "4a", 0.3767, 0.0063, 0.569], ["O", "4a", 0.3723, 0.0632, 0.7934], ["F", "4a", 0.0018, 0.1456, 0.3719], ["F", "4a", 0.0584, 0.4053, 0.1771], ["F", "4a", 0.1872, 0.0863, 0.8903], ["F", "4a", 0.2814, 0.1823, 0.3906], ["F", "4a", 0.3165, 0.4585, 0.0477], ["F", "4a", 0.4769, 0.1687, 0.209]], "relaxed_in": "r²SCAN", "starting_structure": "a measured one from the Crystallography Open Database"}, "values": {"host_band_gap_eV": 8.75, "stable_charges": null, "transition_levels": [{"charges": "+4/+2", "above_valence_band_eV": null, "below_conduction_band_eV": null}, {"charges": "+2/+1", "above_valence_band_eV": 2.14, "below_conduction_band_eV": 6.61}, {"charges": "+1/0", "above_valence_band_eV": 3.59, "below_conduction_band_eV": 5.16}, {"charges": "0/-1", "above_valence_band_eV": 3.73, "below_conduction_band_eV": 5.02}, {"charges": "-1/-2", "above_valence_band_eV": 3.82, "below_conduction_band_eV": 4.94}]}, "ground_state": {"method": "r²SCAN", "program": "our DFT code", "energy_above_hull_meV_per_atom": 7, "magnetic_order": "none"}, "notes_on_the_results": {"notes": ["Charges from +4 to −2 were calculated, in a supercell of 80 atoms whose images lie 11.4 Å apart. There, at one mean-value k-point, away from Γ, VASP relaxed 62 defect structures with PBEsol, and then, with r²SCAN, the best at each charge that the defect held. A relaxation stops, often at its first step in the second functional, once it is predicted to gain under 4 meV more in the first or 8 meV in the second, and that gain is counted. One that runs out of steps may have up to 50 meV left. The size correction (after Kumagai and Oba) uses a static permittivity of 10.6 to 13.0 by axis. Of two sites it is on the one that is lowest at a charge of −2, by 0.33 eV in PBEsol. Its other charges were started only there, and on another site its levels may differ.", "VASP then ran DD-RSH-CAM on seven of the defect's structures and on the perfect cell, with the atoms held. Those are the states that were stable in r²SCAN or might become so, and the hybrid hasn't tested any other charge. The valence-band top is the perfect cell's highest level, moved by r²SCAN's step from its k-point to the true top, and the gap of 8.8 eV is DD-RSH-CAM's by our DFT code. DD-RSH-CAM's share of exact exchange falls from 100% at short range to 36% at long range, which is the inverse of the crystal's electronic permittivity, and is half way between at 0.3 Å. Where a band edge is made of d levels whose shell isn't full, DD-RSH-CAM's gap can be far too wide: by 1 to 3 eV in the monoxides from MnO to NiO (Liu et al., 2020, J. Phys.: Condens. Matter 32, 015502). In our tests it is 0.7 eV too wide in TiO₂, whose shell is empty, and in LiCoO₂, whose cobalt has no moment, it is 6.5 eV where HSE06 gives 4.2.", "As the Fermi level rises through the gap, the defect's charge seems to go from +4 to +2, then +1, then 0, then −1, then −2. (+4/+2) isn't settled: at a charge of +3, its electron might trap itself in so polar a crystal, and no distortion that would trap it was calculated. Whatever that state's energy, the charges +4 and +2 cross 1.23 eV above the valence-band top and 7.52 eV below the conduction-band bottom. The charge of +2 may not be stable at all, since the state at a charge of +3 may lie lower. (+2/+1) lies 2.14 eV above the valence-band top and 6.61 eV below the conduction-band bottom. (+1/0) lies 3.59 eV above the valence-band top and 5.16 eV below the conduction-band bottom. (0/−1) lies 3.73 eV above the valence-band top and 5.02 eV below the conduction-band bottom. (−1/−2) lies 3.82 eV above the valence-band top and 4.94 eV below the conduction-band bottom.", "Counting from the valence-band top, the study from r²SCAN's energies, in HSE06's gap of 5.9 eV, has (+2/+1) at 0.75 eV; (+1/−1) unsettled at 1.40 eV; (−1/−2) at 2.42 eV. That puts (+2/+1) 5.11 eV and (−1/−2) 3.44 eV below HSE06's conduction-band bottom. That study's energy at a charge of −1 isn't plain r²SCAN's, whose self-interaction tends to spread a carrier. The trapped hole's energy is taken from its orbital, as calculated in the same structure without that carrier.", "At a charge of −2, its 10 nearest F (at first 2.65 to 3.00 Å away) move by 0.1 to 0.6 Å outwards. At a charge of −1, with one unpaired electron and 79% of the atoms' spin on one O, its 10 nearest F (at first 2.65 to 3.00 Å away) move by up to 0.6 Å outwards. At a charge of 0, one F atom nearby moves 1.2 Å away from the site, and then has 1 O at 1.47 Å. At a charge of +1, with one unpaired electron and 86% of the atoms' spin on one O, one F atom nearby moves 1.2 Å away from the site, and then has 1 O at 1.47 Å, while 2 other F atoms move 0.6 Å. At a charge of +2, one F atom nearby moves 1.3 Å, and then has 1 O at 1.46 Å, while one other F atom moves 1.2 Å away from the site, and 4 atoms have between them formed 2 F–O bonds of 1.46 Å.", "At a charge of +4, DD-RSH-CAM leaves a force of 2.4 eV/Å, net of any in the perfect cell, on an atom, so that state might gain up to some tenths of an eV by relaxing. With self-interaction taken out, the study in r²SCAN traps a hole 2.42 eV from the valence-band top, at a charge of −1. Methods can differ by half an eV or more on such a carrier, even on one structure.", "At a charge of +4, +3, +2 and 0 at least one starting structure didn't settle, or rearranged the whole cell, and is left out. At a charge of 0 or above, the vacancy's holes can bond the anions around it in many ways. So further starting structures brought those anions together, or moved one towards the empty site. The most promising new structures, if any, were also relaxed in r²SCAN, and count where it finds them clearly lower. A still lower one isn't ruled out.", "The charges 0 and −1 are stable by 0.07 eV at most, which is within this method's error, so they may not all be stable. In the study in r²SCAN, the last hole at a charge of +2 and +1 is bound hardly more deeply, if at all, than one that traps itself in the perfect crystal, which gains 1.62 eV with its self-interaction avoided. So it may belong or pass to the host, and those charges may not be stable."]}, "run_times": {"this_property": ["Our DFT code, r²SCAN DFPT permittivity and Born charges with their ground state (20 atoms, 32 k-points, further k-points of its own for the field's response): 19 s on 16 vCPUs (AMD EPYC).", "Our DFT code, RPA@r²SCAN dielectric matrix at one q-point with its ground state (20 atoms, 2 k-points, 1,283 empty bands, 150 eV screening cutoff): 41 s on 16 vCPUs (Intel Xeon).", "Our DFT code, DD-RSH-CAM single point (20 atoms, 18 k-points): 67 s on 16 vCPUs (AMD EPYC).", "Our DFT code, DD-RSH-CAM's screened stand-in single point with band energies (20 atoms, 18 k-points, bands at 2 k-points): 91 s on 16 vCPUs (AMD EPYC).", "Our DFT code, r²SCAN single point (20 atoms, 32 k-points): 17 s on 4 vCPUs (AMD EPYC).", "Our DFT code, HSE06 single point with band energies (20 atoms, 18 k-points, bands at 2 k-points): 73 s on 16 vCPUs (AMD EPYC).", "Our DFT code, r²SCAN single point with band energies (20 atoms, 60 k-points, bands at 4 k-points): 47 s on 4 vCPUs (AMD EPYC).", "Our DFT code, r²SCAN DFPT Γ-point phonons, permittivity and Born charges with their ground state (20 atoms, 32 k-points, further k-points of its own for the field's response): 53 s on 16 vCPUs (AMD EPYC).", "pydefect, finite-size charge corrections, 45 runs: 2 to 3 s each on 4 vCPUs, summing to 1.8 min.", "Its runs, timed or not, include those on the perfect crystal, and the semilocal search for the defect's structures."]}}